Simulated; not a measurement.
{"formula": "AgCuCdSiSe4", "space_group": "I-4", "property": "orbital make-up of the electronic states", "method": {"name": "r²SCAN, with Löwdin's projections of the states", "program": "our DFT code", "known_error": "In our tests on 61 crystals, our DFT code and VASP agreed within 0.05 eV on a centre and 1 point on a share nine times in ten, but another choice of orbitals often changes a share by 10 to 60% of itself, and typically moves a centre by 0.1 eV, or by 0.3 for an early metal's d and 0.7 for a metal's p."}, "notes": ["Our DFT code projects the states on free atoms' orbitals, made orthogonal by Löwdin's method, and our own script averages over energy, so counts and shares are approximate.", "A shell's centre is the mean energy of the middle 80% of its filled states, over all its element's atoms, and its marks are the means around their 10% and 90% points. Its count includes its share of the bonds, so a formally empty shell has one too.", "In our tests against measurement (in arXiv:1505.05245 and arXiv:2007.11150), r²SCAN put the d states of Zn and Cd 1.6 to 3.2 eV too high.", "Energies are from the valence-band top, and states are counted down to −12 eV, or −17 for Cd 4d, Si 3p and Se 4p. A shell may have gaps between its marks, so its centre is a mean and needn't be a level. Weight in a distant band can pull a mark far out, and the centre too.", "The shares of the highest filled and the lowest empty state are means over any states that are degenerate with them. Those within 0.3 eV can differ, since a flatter band nearby can outweigh that state.", "These states are calculated without spin–orbit coupling, which would split Se 4p.", "The remaining notes are on the crystal's structure and ground state.", "r²SCAN puts Cu's and Ag's filled d levels too high, so such a compound's gap is typically 0.6 to 1.1 eV too narrow, and can close."], "caution": "Some of these results are doubtful; see the notes after them.", "structure": {"cell": {"a": 5.83, "c": 11.275}, "sites": [["Ag", "2a", 0, 0, 0], ["Cu", "2b", 0, 0, 0.5], ["Cd", "2c", 0, 0.5, 0.25], ["Si", "2d", 0, 0.5, 0.75], ["Se", "8g", 0.2056, 0.2622, 0.6266]], "relaxed_in": "r²SCAN", "starting_structure": "a calculated one from the Open Quantum Materials Database"}, "values": {"filled_shells": {"Ag 4d": {"electrons_per_atom": 9.9, "centre_eV": -3.55, "lower_mark_eV": -4.7, "upper_mark_eV": -1.8}, "Cu 3d": {"electrons_per_atom": 9.8, "centre_eV": -1.53, "lower_mark_eV": -3.2, "upper_mark_eV": -0.5}, "Cd 4d": {"electrons_per_atom": 10.0, "centre_eV": -8.88, "lower_mark_eV": -9.1, "upper_mark_eV": -8.6}, "Si 3p": {"electrons_per_atom": 2.2, "centre_eV": null, "lower_mark_eV": null, "upper_mark_eV": -2.4}, "Se 4p": {"electrons_per_atom": 4.8, "centre_eV": -3.38, "lower_mark_eV": -6.0, "upper_mark_eV": -0.8}}, "shares_within_0.3_eV_of_the_valence_band_top_percent": {"Se 4p": 52, "Cu 3d": 36, "Ag 4d": 7, "Si 3p": 1, "the rest": 4}, "shares_within_0.3_eV_of_the_conduction_band_bottom_percent": {"Se 4p": 18, "Cu 3d": 3, "Ag 4d": 1, "the rest": 78}, "shares_of_the_highest_filled_state_percent": {"Se 4p": 56, "Cu 3d": 34, "Ag 4d": 8, "the rest": 2}, "shares_of_the_lowest_empty_state_percent": {"Se 4p": 10, "Cu 3d": 2, "the rest": 88}}, "ground_state": {"method": "r²SCAN", "program": "our DFT code", "energy_above_hull_meV_per_atom": 12, "magnetic_order": "none"}, "notes_on_the_results": {"notes": ["Part of Si 3p lies far down, among the s bands, which pull its lower mark down to −13.7 eV, and can pull its centre too, which comes out at −6.65 eV, so neither is given as a value.", "At the conduction-band bottom the band is so light that few k-points lie near it, so the shares within 0.3 eV of it may be off by 10 points.", "The rest of the states lies in shells that aren't named, such as most elements' outer s, or in no orbital, as between the atoms. At the conduction-band bottom it is so large that the named shells are a poor description. Most metals' empty p shells aren't projected on, so their neighbours' counts and shares take in part of that weight."]}, "run_times": {"this_property": ["Our DFT code, r²SCAN single point with density of states (8 atoms, 6×6×6 k-mesh, 11×11×11 k-mesh for the density of states): 34 s on 16 vCPUs (AMD EPYC)."]}}